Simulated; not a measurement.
{"formula": "Ba2SrRuO6", "space_group": "I4/m", "property": "electronic permittivity and Born charges", "method": {"name": "HSE06 perturbation theory, with the ions held, on the structure from r²SCAN, in its magnetic order and averaged over that order's domains", "program": "dft", "known_error": "In our tests of HSE06 on 15 magnetic insulators, beside four in which it gave no value or didn't finish, the electronic permittivity was typically 6% from the measured one, and no crystal's mean error was much over 10%, except in two compounds of Eu, whose values were 20 and 51% too high, but no tested crystal had a moment on a 4d or 5d metal."}, "notes": ["HSE06, or a U, can also open a gap in a crystal that is really a metal, and an insulator's response then doesn't apply to it.", "The indices and the reflectance, at normal incidence, hold well below the gap and above the vibrations, and the polarisability is by Clausius and Mossotti's relation. A single permittivity is a mean over directions, and the single index and the reflectance follow from the mean electronic permittivity. The principal indices are listed lowest first, and the birefringence is their spread.", "Tensors have x along a and y in the plane of a and b, and a Born tensor is that of the atom at its site's listed position, with a row for each direction of the field. An element's sites are numbered in the structure's order.", "The structure's stability wasn't tested in HSE06.", "The remaining notes are on the crystal's structure and ground state.", "Without a U, r²SCAN can turn an insulating oxide or halide with moments into a metal.", "r²SCAN can give a metal moments that are too large, or that the real one lacks, and can choose the wrong order."], "caution": "Some of these results are doubtful; see the notes after them.", "structure": {"cell": {"a": 5.974, "c": 8.695}, "sites": [["Ba", "4d", 0, 0.5, 0.25], ["Sr", "2a", 0, 0, 0], ["Ru", "2b", 0, 0, 0.5], ["O", "4e", 0, 0, 0.276], ["O", "8h", 0.2306, 0.3295, 0]], "relaxed_in": "r²SCAN", "starting_structure": "a guess, made by putting other elements into another crystal's structure, and relaxing or resizing it with learned potentials"}, "values": {"electronic_permittivity": 4.91, "refractive_index": 2.22, "principal_refractive_indices": [2.184, 2.231, 2.231], "birefringence": 0.047, "reflectance_below_the_gap": 0.143, "electronic_polarisability_Å3_per_formula_unit": 21.0, "electronic_permittivity_tensor": [[4.98, 0, 0], [0, 4.98, 0], [0, 0, 4.77]], "born_charges_e": [{"site": "Ba", "mean": 2.73, "tensor": [[2.69, -0.11, 0], [0.11, 2.69, 0], [0, 0, 2.8]]}, {"site": "Sr", "mean": 3.53, "tensor": [[3.51, 0.4, 0], [-0.4, 3.51, 0], [0, 0, 3.57]]}, {"site": "Ru", "mean": 6.9, "tensor": [[7.28, 0.31, 0], [-0.31, 7.28, 0], [0, 0, 6.15]]}, {"site": "O1", "mean": -2.54, "tensor": [[-1.67, -0.06, 0], [0.06, -1.67, 0], [0, 0, -4.27]]}, {"site": "O2", "mean": -2.7, "tensor": [[-3.76, -1.24, 0], [-1.05, -2.66, 0], [0, 0, -1.69]]}]}, "ground_state": {"method": "r²SCAN", "program": "dft", "energy_above_hull_meV_per_atom": 2, "magnetic_order": "ferromagnetic", "kind_of_order_is_decided_in_this_method": false}, "notes_on_the_results": {"notes": ["The crystal has no gap in r²SCAN, and a separate run found one of 0.60 eV in HSE06.", "Where the gap without exact exchange is narrow or closed, as it is here, HSE06's electronic permittivity can be far off.", "The remaining notes are on the crystal's structure and ground state.", "The crystal's relaxation began in space group R-3 with 10 atoms in the primitive cell, and didn't keep that symmetry, though it ended within 0.03 Å of some that it had lacked.", "The magnetic order is undecided, since the lowest states are too close to rank with confidence.", "The ground state leaves out spin–orbit coupling, which is strong on Ru, and can change or remove the moments, and with them the order and any gap."]}, "run_times": {"this_property": ["HSE06 single point (10 atoms, 48 k-points, spin-polarised): 33 s on 16 vCPUs (AMD EPYC).", "HSE06 DFPT permittivity and Born charges with their ground state (10 atoms, 48 k-points, 192-point k-mesh for the field's response in a reduced basis, 8×8×8 k-mesh for the sum of the electric susceptibility, 2×2×2 k-mesh for the exact exchange in that response, spin-polarised): 39 min on 32 vCPUs (AMD EPYC).", "Together these used 21 vCPU-hours."]}}